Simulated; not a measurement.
{"material": "amorphous Al₀.₆Dy₀.₄O₁.₅ on GaN", "family": "amorphous insulators on GaN and silicon carbide", "design": {"channel": "GaN", "host": "Al", "guest": "Dy", "share": 0.4, "nitrogen": 0}, "what": "one cell of amorphous Al₀.₆Dy₀.₄O₁.₅", "formula": "Al26Dy18O66", "method": "Quenched from the melt with the learned potential PET-MAD, which also gave the vibrations, and relaxed with its cell in r²SCAN (our DFT code). The gap with vibrations is from one snapshot, so its difference from the gap at rest is noisy. A gap is at Γ. It passes over one filled level for every 20 anions, and up to as many empty ones that are spread over fewer than ten atoms. The optical permittivity is from r²SCAN in VASP.", "check_against_measurements": {"summary": "Barriers for holes were compared with 18 photoemission values from three groups, mostly of simple oxides on GaN. A change of insulator within one group's values was 0.63 eV off, against 1.03 eV for predicting no change, but among the metal oxides alone it was hardly better than predicting no change. Barriers for electrons failed the same check (1.6 eV off, no better than no change), and oxynitrides, the interface's own dipole and the other properties are unchecked.", "properties": {"barrier for holes": {"bar": "missed, with an error in a change of 0.63 eV, where 0.5 was allowed and predicting no change gives 1.03", "least_change_taken_as_resolved": "0.65 eV"}}, "failed": {"barrier for electrons": "an error in a change of 1.63 eV, against a bar of 0.50 and 1.60 for predicting no change"}}, "known_limit": "Against 12 measured cases on GaN and SiC, ten of this method's conduction edges were within about 0.8 eV, as often high as low. MgO's was about 3 eV too low, and that of an oxide of Al and Ti 1.5 eV too high. So a change in the barrier for electrons between insulators was no better than predicting none. Where our DFT code holds a lanthanide's 4f shell in the core, it uses pslibrary's PAW files with an added f projector. That projector was set by agreement with VASP, so a repeat in VASP isn't wholly independent.", "caveats": ["The learned potential treated Dy as Y. DFT has Dy with its 4f shell in the core, so the edges leave out any 4f levels.", "By our own rule, a cell is partly crystallised if its cations' strongest Bragg peak is over half a perfect crystal's. Glassy ones have 0.15 to 0.4 of it, and some lie between.", "The hybrid's gaps of these glasses can miss those of real films by about 2 eV either way. Silica's is 9.9 eV against a measured 8.9 (Afanas'ev and Stesmans, 2000), and MgO's barriers on GaN are 2.3 eV for holes and 0.1 for electrons, against a measured 1.2 and 2.8 (Supardan and colleagues, 2019)."], "quench_ps": 13.8, "partly_crystallised": false, "density_g_cm3": 5.578, "optical_permittivity_zz": 3.214, "gap_ev": {"r2scan": 4.34, "hse06": 5.378, "dielectric_dependent_pbe0": 6.698, "dielectric_dependent_pbe0_with_vibrations": 6.522}, "cations": {"Al": {"anions_around": 4.385, "median_bond_angstrom": 1.791}, "Dy": {"anions_around": 6.722, "median_bond_angstrom": 2.315}}, "largest_force_left_ev_angstrom": 0.014, "structure_from_learned_potential": {"lattice_angstrom": [[11.247, 0.0, 0.0], [0.0, 11.247, 0.0], [0.0, 0.0, 11.247]], "sites_fractional": [["O", 0.2284, 0.9164, 0.3576], ["Dy", 0.4744, 0.6393, 0.2915], ["O", 0.7889, 0.7726, 0.5439], ["O", 0.9632, 0.5178, 0.3078], ["O", 0.4255, 0.5502, 0.8201], ["Dy", 0.1692, 0.2452, 0.6313], ["Dy", 0.3555, 0.1983, 0.8881], ["Dy", 0.287, 0.9219, 0.0049], ["Al", 0.768, 0.1095, 0.3923], ["O", 0.8022, 0.5662, 0.1106], ["Al", 0.0743, 0.5795, 0.3939], ["O", 0.6055, 0.7158, 0.1335], ["O", 0.683, 0.1129, 0.9234], ["O", 0.5867, 0.8329, 0.7113], ["O", 0.6456, 0.3975, 0.8488], ["O", 0.3175, 0.5621, 0.6237], ["Al", 0.0769, 0.5577, 0.9167], ["O", 0.9284, 0.0081, 0.9177], ["Dy", 0.432, 0.7129, 0.7087], ["O", 0.1316, 0.9373, 0.8284], ["Al", 0.8629, 0.8632, 0.4323], ["Al", 0.3168, 0.2173, 0.1587], ["Al", 0.9802, 0.0874, 0.4975], ["O", 0.4417, 0.2672, 0.0687], ["O", 0.0543, 0.6443, 0.5324], ["O", 0.1382, 0.191, 0.8395], ["O", 0.5708, 0.9303, 0.245], ["Al", 0.6876, 0.6519, 0.5235], ["O", 0.9079, 0.5675, 0.8952], ["O", 0.9836, 0.1061, 0.6772], ["Dy", 0.5016, 0.3132, 0.3937], ["Al", 0.2548, 0.9542, 0.727], ["O", 0.0278, 0.4672, 0.0511], ["O", 0.9039, 0.8169, 0.29], ["O", 0.5697, 0.3254, 0.5741], ["Dy", 0.0988, 0.2848, 0.0127], ["O", 0.9173, 0.0767, 0.3451], ["Al", 0.7217, 0.2675, 0.9012], ["O", 0.6825, 0.631, 0.9042], ["O", 0.1189, 0.6981, 0.302], ["Al", 0.2253, 0.8023, 0.2501], ["O", 0.7333, 0.9577, 0.4227], ["O", 0.8793, 0.5271, 0.6768], ["O", 0.1369, 0.8839, 0.1379], ["Dy", 0.5765, 0.1153, 0.1604], ["Al", 0.3009, 0.544, 0.4706], ["Al", 0.5896, 0.8951, 0.3989], ["Al", 0.8242, 0.1264, 0.6785], ["O", 0.2844, 0.823, 0.6535], ["O", 0.9986, 0.1804, 0.1326], ["O", 0.8641, 0.3125, 0.9819], ["Dy", 0.769, 0.4722, 0.2846], ["O", 0.9878, 0.9268, 0.5083], ["Al", 0.4531, 0.2619, 0.6505], ["Al", 0.5499, 0.3813, 0.1016], ["O", 0.8374, 0.771, 0.7759], ["O", 0.1259, 0.4318, 0.6819], ["O", 0.3148, 0.6908, 0.4106], ["Dy", 0.3284, 0.6203, 0.9935], ["O", 0.3535, 0.0109, 0.8327], ["O", 0.8573, 0.3106, 0.2542], ["O", 0.2548, 0.1266, 0.0463], ["O", 0.8286, 0.1652, 0.527], ["Al", 0.2764, 0.4747, 0.749], ["Al", 0.8411, 0.2261, 0.1241], ["O", 0.6486, 0.1835, 0.3293], ["O", 0.497, 0.5073, 0.0302], ["O", 0.7476, 0.9981, 0.713], ["O", 0.5899, 0.7327, 0.4231], ["O", 0.6741, 0.2853, 0.0767], ["Dy", 0.3344, 0.0562, 0.4407], ["O", 0.1192, 0.6806, 0.0078], ["Al", 0.7327, 0.7088, 0.0356], ["Dy", 0.9843, 0.6731, 0.1641], ["O", 0.3458, 0.7468, 0.1605], ["O", 0.5772, 0.4348, 0.2445], ["Dy", 0.5587, 0.99, 0.8243], ["O", 0.66, 0.601, 0.6741], ["O", 0.2136, 0.4743, 0.9011], ["O", 0.5039, 0.168, 0.7623], ["Dy", 0.7277, 0.4049, 0.6423], ["Dy", 0.9704, 0.98, 0.1867], ["O", 0.4232, 0.4858, 0.3991], ["O", 0.2205, 0.0483, 0.6099], ["Al", 0.5636, 0.8627, 0.1042], ["O", 0.0829, 0.2027, 0.4617], ["Al", 0.7404, 0.8469, 0.6796], ["O", 0.4867, 0.9686, 0.4835], ["O", 0.1737, 0.4629, 0.4156], ["O", 0.0842, 0.6477, 0.7809], ["O", 0.7896, 0.2523, 0.7566], ["O", 0.8778, 0.7861, 0.0436], ["Al", 0.0325, 0.5583, 0.6628], ["Al", 0.7946, 0.6197, 0.7823], ["Dy", 0.0533, 0.3208, 0.3071], ["Al", 0.5654, 0.5243, 0.888], ["O", 0.7909, 0.0701, 0.1234], ["Al", 0.0406, 0.0672, 0.8196], ["O", 0.3585, 0.2357, 0.5263], ["Dy", 0.996, 0.7986, 0.884], ["O", 0.7232, 0.5136, 0.4627], ["O", 0.3357, 0.3268, 0.7389], ["O", 0.4744, 0.9776, 0.0391], ["Dy", 0.1611, 0.8115, 0.5073], ["Al", 0.7816, 0.0031, 0.9781], ["O", 0.2031, 0.3184, 0.1809], ["O", 0.3686, 0.7745, 0.8958], ["Al", 0.8762, 0.4687, 0.0102], ["O", 0.6791, 0.8807, 0.9879], ["O", 0.4019, 0.1671, 0.278]]}, "structure_after_r2scan": {"lattice_angstrom": [[11.128, 0.065, 0.166], [0.065, 11.045, 0.172], [0.166, 0.172, 11.347]], "sites_fractional": [["O", 0.2158, 0.9134, 0.3609], ["Dy", 0.4827, 0.6356, 0.2971], ["O", 0.7875, 0.7709, 0.5464], ["O", 0.9659, 0.5113, 0.3071], ["O", 0.4232, 0.5474, 0.8227], ["Dy", 0.1725, 0.2499, 0.623], ["Dy", 0.3595, 0.2051, 0.8866], ["Dy", 0.2786, 0.9249, 0.002], ["Al", 0.7696, 0.1111, 0.3925], ["O", 0.8051, 0.5738, 0.1106], ["Al", 0.0814, 0.5739, 0.3837], ["O", 0.6043, 0.7085, 0.1453], ["O", 0.6857, 0.1063, 0.9365], ["O", 0.5853, 0.8373, 0.714], ["O", 0.6463, 0.396, 0.8526], ["O", 0.317, 0.572, 0.6233], ["Al", 0.0756, 0.5639, 0.9073], ["O", 0.9259, 0.0124, 0.9123], ["Dy", 0.4371, 0.7141, 0.7111], ["O", 0.133, 0.9416, 0.8284], ["Al", 0.8665, 0.8607, 0.4347], ["Al", 0.3162, 0.2185, 0.1546], ["Al", 0.9831, 0.087, 0.5005], ["O", 0.4455, 0.2663, 0.0665], ["O", 0.0552, 0.6445, 0.519], ["O", 0.1386, 0.1966, 0.8348], ["O", 0.5571, 0.923, 0.2484], ["Al", 0.687, 0.6505, 0.5274], ["O", 0.9081, 0.5735, 0.8931], ["O", 0.9858, 0.1099, 0.6733], ["Dy", 0.5023, 0.3061, 0.3919], ["Al", 0.2589, 0.9585, 0.7269], ["O", 0.0281, 0.4744, 0.049], ["O", 0.9173, 0.81, 0.2973], ["O", 0.5787, 0.3142, 0.5664], ["Dy", 0.0982, 0.2874, 0.0088], ["O", 0.9234, 0.076, 0.3497], ["Al", 0.726, 0.2631, 0.9056], ["O", 0.6808, 0.6322, 0.908], ["O", 0.1383, 0.6686, 0.2685], ["Al", 0.2344, 0.7954, 0.258], ["O", 0.7333, 0.9549, 0.4176], ["O", 0.8767, 0.5293, 0.6771], ["O", 0.1406, 0.8778, 0.143], ["Dy", 0.5783, 0.1056, 0.1557], ["Al", 0.301, 0.5446, 0.4739], ["Al", 0.5868, 0.895, 0.3995], ["Al", 0.8245, 0.129, 0.6786], ["O", 0.2883, 0.8241, 0.6594], ["O", 0.999, 0.1814, 0.1364], ["O", 0.8694, 0.314, 0.9825], ["Dy", 0.7695, 0.4769, 0.2863], ["O", 0.9844, 0.9235, 0.5173], ["Al", 0.4594, 0.2546, 0.6475], ["Al", 0.5515, 0.381, 0.1037], ["O", 0.8337, 0.7745, 0.7733], ["O", 0.1258, 0.4349, 0.681], ["O", 0.3083, 0.6939, 0.4012], ["Dy", 0.3251, 0.6174, 0.9924], ["O", 0.3539, 0.0172, 0.8296], ["O", 0.8507, 0.3083, 0.2551], ["O", 0.2499, 0.1323, 0.0444], ["O", 0.8271, 0.1661, 0.5261], ["Al", 0.2752, 0.4759, 0.7451], ["Al", 0.838, 0.2245, 0.1262], ["O", 0.6467, 0.1764, 0.3244], ["O", 0.4941, 0.5087, 0.0317], ["O", 0.7437, 0.0021, 0.7125], ["O", 0.5879, 0.7304, 0.429], ["O", 0.6783, 0.2844, 0.0791], ["Dy", 0.3273, 0.0551, 0.4354], ["O", 0.118, 0.69, 0.9923], ["Al", 0.7242, 0.717, 0.0373], ["Dy", 0.9886, 0.6763, 0.1551], ["O", 0.3674, 0.7667, 0.1583], ["O", 0.576, 0.4363, 0.2436], ["Dy", 0.5601, 0.9855, 0.8374], ["O", 0.6529, 0.5999, 0.6786], ["O", 0.2115, 0.4746, 0.8961], ["O", 0.5133, 0.1712, 0.7677], ["Dy", 0.7234, 0.4038, 0.647], ["Dy", 0.9766, 0.9797, 0.193], ["O", 0.4316, 0.4863, 0.4141], ["O", 0.215, 0.0449, 0.6059], ["Al", 0.5253, 0.8476, 0.1168], ["O", 0.089, 0.2007, 0.4576], ["Al", 0.7381, 0.8518, 0.6764], ["O", 0.4804, 0.9662, 0.4846], ["O", 0.1794, 0.456, 0.4229], ["O", 0.0815, 0.6549, 0.768], ["O", 0.7953, 0.2529, 0.761], ["O", 0.8707, 0.8084, 0.0421], ["Al", 0.0305, 0.5619, 0.6558], ["Al", 0.7926, 0.6208, 0.7835], ["Dy", 0.0485, 0.3144, 0.3008], ["Al", 0.5647, 0.5252, 0.8893], ["O", 0.7943, 0.0629, 0.1295], ["Al", 0.0401, 0.0747, 0.8165], ["O", 0.3629, 0.2284, 0.5284], ["Dy", 0.9915, 0.8062, 0.8752], ["O", 0.7266, 0.5133, 0.4661], ["O", 0.3393, 0.3279, 0.7303], ["O", 0.4618, 0.9808, 0.0432], ["Dy", 0.1617, 0.8132, 0.5219], ["Al", 0.7847, 0.9847, 0.9911], ["O", 0.2014, 0.3238, 0.1743], ["O", 0.376, 0.7753, 0.8988], ["Al", 0.8762, 0.4729, 0.0107], ["O", 0.6625, 0.8744, 0.9947], ["O", 0.3967, 0.1679, 0.2763]]}, "run_times": ["r²SCAN and HSE06 on the channel's crystal in our DFT code (4 atoms): 11 s on 16 vCPUs (Intel Xeon).", "melt, quench and vibrations of the glass with PET-MAD, 6 runs (110 atoms): 1,160 to 1,350 s each on 4 vCPUs (Intel Xeon).", "r²SCAN relaxation of the glass in our DFT code, 6 runs (110 atoms): 170 to 516 s each on 16 vCPUs (Intel Xeon).", "levels of the glass in our DFT code, once with HSE06 and twice with dielectric-dependent PBE0, 6 runs (110 atoms): 285 to 752 s each on 16 vCPUs (Intel Xeon).", "melt and quench of the insulator on the channel with PET-MAD, 10 runs (297 atoms): 552 to 1,743 s each on 16 vCPUs (AMD EPYC, Intel Xeon).", "r²SCAN relaxation of the stack in our DFT code, 10 runs (387 atoms): 544 to 1,242 s each on 16 vCPUs (Intel Xeon)."]}